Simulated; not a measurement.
{"formula": "KCdZnCl5", "space_group": "C2/c", "property": "phonon spectrum", "method": {"name": "harmonic phonons by finite displacements in r²SCAN+rVV10", "program": "Our DFT code for the forces and phonopy 4.13 for the interpolation, with our own scripts for the force constants and sums", "known_error": "In our tests of r²SCAN, 11 of 136 crystals with a measured structure had an imaginary mode, and in 7 crystals whose lowest mode was at 20i to 73i cm⁻¹, VASP's lay within 9 cm⁻¹ of it."}, "notes": ["The force constants are from frozen waves at 6 distinct wavevectors, on a superlattice that is at least 14 Å across.", "The LO–TO splitting is from Born charges and ε∞ found by perturbation theory in our DFT code with r²SCAN.", "The zone's boundary is listed only where a wave doubles the cell.", "The dispersion's lines are in the reciprocal axes of the conventional cell, and run from Γ up to the wave that doubles the primitive cell. A point with * is interpolated, which is least sure for the lowest branches, and can make a real mode imaginary. At ζ = 0 the longitudinal modes have their shift for that direction.", "A negative frequency is an imaginary one.", "Wavevectors q are in the reciprocal axes of the conventional cell. After ≡ comes the shortest equivalent one.", "The remaining notes are on the crystal's structure and ground state.", "The gap of a halide in r²SCAN+rVV10 is typically 25 to 35% too narrow, by our tests."], "caution": "Some of these results are doubtful; see the notes after them.", "values": {"has_imaginary_modes": true, "most_imaginary_frequency_cm-1": -27, "most_imaginary_at": "Γ", "highest_frequency_cm-1": 329, "optical_frequencies_at_gamma_cm-1": [-27, -17, 30, 45, 52, 59, 61, 67, 75, 78, 78, 81, 83, 88, 92, 92, 101, 103, 107, 117, 122, 128, 132, 139, 143, 144, 153, 157, 162, 173, 175, 178, 184, 190, 224, 252, 263, 265, 272, 276, 291, 296, 298, 315, 328], "frequencies_at_zone_boundary_cm-1": {"q = (1/2, 1/2, 0)": [-21, -10, 28, 37, 44, 46, 49, 57, 62, 62, 64, 65, 73, 77, 79, 79, 83, 93, 96, 103, 108, 110, 116, 122, 127, 131, 140, 150, 152, 153, 160, 162, 171, 182, 182, 185, 189, 226, 252, 266, 267, 277, 291, 294, 299, 303, 315, 321], "q = (1/2, 1/2, 1/2)": [-20, -6, 36, 39, 41, 47, 48, 56, 63, 65, 67, 68, 69, 72, 81, 81, 86, 93, 100, 101, 107, 112, 115, 118, 136, 139, 140, 143, 148, 150, 163, 165, 167, 173, 182, 188, 201, 204, 261, 263, 272, 274, 283, 290, 300, 307, 319, 324], "q = (1, 0, 0) ≡ (0, 1, 0)": [-17, -13, 24, 43, 44, 50, 51, 54, 57, 59, 65, 69, 73, 81, 81, 87, 88, 90, 91, 102, 107, 107, 121, 129, 131, 135, 144, 144, 155, 161, 164, 165, 167, 172, 177, 184, 189, 226, 237, 269, 283, 284, 288, 293, 297, 308, 312, 314], "q = (0, 0, 1/2)": [-10, -10, 28, 28, 38, 38, 49, 49, 60, 60, 72, 72, 78, 78, 81, 81, 90, 90, 99, 99, 109, 109, 119, 119, 131, 131, 144, 144, 148, 148, 156, 156, 176, 176, 185, 185, 203, 203, 262, 262, 274, 274, 280, 280, 305, 305, 329, 329], "q = (1, 0, 1/2) ≡ (0, 1, 1/2)": [12, 12, 40, 40, 46, 46, 53, 53, 59, 59, 65, 65, 73, 73, 81, 81, 86, 86, 102, 102, 112, 112, 120, 120, 144, 144, 146, 146, 152, 152, 159, 159, 172, 172, 180, 180, 198, 198, 265, 265, 275, 275, 288, 288, 301, 301, 319, 319]}, "dispersion_cm-1": {"(ζ, 0, 0)": {"ζ = 0": [-27, -14, 0, 0, 0, 30, 47, 52, 59, 67, 68, 78, 78, 81, 81, 89, 91, 92, 92, 101, 103, 107, 117, 122, 128, 132, 143, 144, 148, 153, 157, 162, 174, 175, 178, 190, 198, 224, 252, 265, 272, 276, 290, 294, 296, 299, 315, 328], "ζ = 1/2*": [-16, -16, 27, 35, 43, 49, 50, 50, 59, 62, 63, 67, 74, 76, 80, 85, 90, 96, 97, 102, 103, 107, 115, 122, 130, 133, 140, 146, 150, 154, 159, 162, 172, 172, 181, 189, 196, 224, 250, 267, 272, 283, 287, 292, 297, 302, 315, 321], "ζ = 1": [-17, -13, 24, 43, 44, 50, 51, 54, 57, 59, 65, 69, 73, 81, 81, 87, 88, 90, 91, 102, 107, 107, 121, 129, 131, 135, 144, 144, 155, 161, 164, 165, 167, 172, 177, 184, 189, 226, 237, 269, 283, 284, 288, 293, 297, 308, 312, 314]}, "(0, ζ, 0)": {"ζ = 0": [-27, -17, 0, 0, 0, 30, 45, 54, 59, 61, 67, 75, 78, 81, 83, 84, 89, 92, 94, 101, 103, 107, 117, 123, 128, 132, 139, 144, 147, 157, 162, 167, 173, 175, 184, 188, 190, 232, 252, 263, 265, 272, 290, 291, 299, 309, 315, 328], "ζ = 1/2*": [-25, -19, 19, 28, 39, 47, 48, 52, 57, 61, 66, 69, 75, 76, 79, 84, 90, 91, 94, 102, 105, 112, 112, 122, 133, 143, 143, 145, 149, 156, 164, 164, 170, 172, 183, 183, 191, 229, 243, 266, 277, 277, 287, 291, 298, 309, 313, 322], "ζ = 1": [-17, -13, 24, 43, 44, 50, 51, 54, 57, 59, 65, 69, 73, 81, 81, 87, 88, 90, 91, 102, 107, 107, 121, 129, 131, 135, 144, 144, 155, 161, 164, 165, 167, 172, 177, 184, 189, 226, 237, 269, 283, 284, 288, 293, 297, 308, 312, 314]}, "(0, 0, ζ)": {"ζ = 0": [-27, 0, 0, 0, 12, 30, 45, 52, 59, 67, 68, 77, 78, 78, 82, 89, 92, 92, 93, 101, 107, 108, 117, 122, 128, 132, 139, 143, 144, 153, 157, 162, 175, 178, 179, 189, 190, 224, 252, 264, 265, 272, 276, 296, 299, 315, 324, 328], "ζ = 1/4*": [-23, 9, 15, 21, 33, 38, 42, 49, 57, 69, 70, 70, 76, 80, 83, 84, 87, 95, 98, 99, 107, 108, 117, 121, 129, 134, 137, 143, 145, 152, 156, 160, 175, 178, 181, 187, 195, 215, 257, 264, 268, 273, 275, 293, 298, 312, 326, 328], "ζ = 1/2": [-10, -10, 28, 28, 38, 38, 49, 49, 60, 60, 72, 72, 78, 78, 81, 81, 90, 90, 99, 99, 109, 109, 119, 119, 131, 131, 144, 144, 148, 148, 156, 156, 176, 176, 185, 185, 203, 203, 262, 262, 274, 274, 280, 280, 305, 305, 329, 329]}}, "density_of_states": {"bin_width_cm-1": 20, "percent_of_modes": [1, 5, 10, 11, 10, 8, 6, 10, 7, 6, 2, 1, 2, 7, 6, 5, 2], "percent_imaginary": 3.4}, "mean_frequency_cm-1": null, "zero_point_energy_meV_per_atom": null, "vibrational_entropy_J_per_K_mol_atoms": null, "isochoric_heat_capacity_J_per_K_mol_atoms": null}, "structure": {"cell": {"a": 8.601, "b": 11.586, "c": 9.144, "beta": 112.27}, "sites": [["K", "4e", 0, 0.3518, 0.25], ["Cd", "4a", 0, 0, 0], ["Zn", "4e", 0, 0.6852, 0.25], ["Cl", "4e", 0, 0.0875, 0.25], ["Cl", "8f", 0.1237, 0.2068, 0.6192], ["Cl", "8f", 0.1805, 0.4286, 0.9443]], "relaxed_in": "r²SCAN+rVV10", "starting_structure": "a calculated one from the Alexandria database"}, "ground_state": {"method": "r²SCAN+rVV10", "program": "our DFT code", "energy_above_hull_meV_per_atom": 13, "magnetic_order": "none"}, "notes_on_the_results": {"notes": ["There are imaginary modes at 5 of the 6 wavevectors that were calculated. The lowest calculated mode is 27i cm⁻¹ at Γ. It has 77% of its kinetic energy on K and 21% on Cl. K moves furthest. So the crystal would distort at 0 K, unless zero-point motion prevents it. Heat can make such a structure stable, which harmonic phonons can't show.", "The optical frequencies at Γ are without the shift of the longitudinal modes, which takes none above the highest.", "The sums over the modes don't count as values, since they need every mode to be real. With every imaginary mode, which is 3.4% of all, taken as a real one of the same size, the sums over the zone give a mean frequency of 143 cm⁻¹, a zero-point energy of 26.6 meV per atom, and at 298 K an entropy of 41.0 and a heat capacity of 23.7 J/(K·mol of atoms)."]}, "run_times": {"this_property": ["Our DFT code, r²SCAN+rVV10 single point (16 atoms, 40 k-points): 34 s on 4 vCPUs (Intel Xeon).", "Our DFT code, r²SCAN+rVV10 single point, 122 runs: from 5 s (16 atoms, 40 k-points) to 70 s (32 atoms, 20 k-points) on 16 vCPUs, summing to 53 min.", "Our DFT code, r²SCAN DFPT permittivity and Born charges with their ground state (16 atoms, 24 k-points, further k-points of its own for the field's response): 24 s on 16 vCPUs (Intel Xeon).", "phonopy, phonon spectrum and thermal properties from given force constants (16 atoms): 8 s on 4 vCPUs (Intel Xeon).", "phonopy, phonon density of states from given force constants (16 atoms): 3 s on 4 vCPUs (Intel Xeon).", "phonopy, phonon dispersion from given force constants (16 atoms): 2 s on 4 vCPUs (Intel Xeon).", "Together these used 14 vCPU-hours."]}}